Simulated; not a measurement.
{"formula": "SrMgZnAl2", "space_group": "Imm2", "property": "orbital make-up of the electronic states", "method": {"name": "r²SCAN, with Löwdin's projections of the states", "program": "our DFT code", "known_error": "In our tests on 61 crystals, our DFT code and VASP agreed within 0.05 eV on a centre and 1 point on a share nine times in ten, but another choice of orbitals often changes a share by 10 to 60% of itself, and typically moves a centre by 0.1 eV, or by 0.3 for an early metal's d and 0.7 for a metal's p."}, "notes": ["Our DFT code projects the states on free atoms' orbitals, made orthogonal by Löwdin's method, and our own script averages over energy, so counts and shares are approximate.", "A shell's centre is the mean energy of the middle 80% of its filled states, over all its element's atoms, and its marks are the means around their 10% and 90% points. Its count includes its share of the bonds, so a formally empty shell has one too.", "In our tests against measurement (in arXiv:1505.05245 and arXiv:2007.11150), r²SCAN put the d states of Zn and Cd 1.6 to 3.2 eV too high.", "Energies are from the Fermi level, and states are counted down to −17 eV. A shell may have gaps between its marks, so its centre is a mean and needn't be a level. Weight in a distant band can pull a mark far out, and the centre too.", "Densities of states are of both spins, and are converged to about 5%, except beside narrow peaks and in dips. Those at the Fermi level are averaged over about 0.1 eV, so beside a steep edge they take in its tail.", "The rest of the states lies in shells that aren't named, such as most elements' outer s, or in no orbital, as between the atoms. Most metals' empty p shells aren't projected on, so their neighbours' counts and shares take in part of that weight.", "The empty d shell of Sr is projected on for the shares, and not for the counts.", "The d shell of Sr is wide enough to take in part of the neighbours' states, so its weight at the Fermi level can be too high."], "values": {"filled_shells": {"Zn 3d": {"electrons_per_atom": 10.0, "centre_eV": -7.36, "lower_mark_eV": -7.5, "upper_mark_eV": -7.2}, "Al 3p": {"electrons_per_atom": 3.0, "centre_eV": -2.18, "lower_mark_eV": -5.6, "upper_mark_eV": -0.4}}, "states_at_the_fermi_level_per_eV_per_atom": 0.35, "mean_states_per_eV_per_atom_in_ranges_from_the_fermi_level": {"−1.5 to 0 eV": 0.51, "−0.3 to 0 eV": 0.42, "0 to 0.3 eV": 0.33, "0 to 1.5 eV": 0.29}, "shares_at_the_fermi_level_percent": {"Al 3p": 47, "Sr 4d": 27, "the rest": 26}, "states_at_the_fermi_level_per_eV_per_atom_of_its_element": {"Sr 4d": 0.47, "Zn 3d": 0.008, "Al 3p": 0.42}}, "structure": {"cell": {"a": 4.398, "b": 4.477, "c": 11.551}, "sites": [["Sr", "2a", 0, 0, 0], ["Mg", "2b", 0, 0.5, 0.246], ["Zn", "2a", 0, 0, 0.61], ["Al", "2a", 0, 0, 0.3885], ["Al", "2b", 0, 0.5, 0.7465]], "relaxed_in": "r²SCAN", "starting_structure": "a calculated one from the Alexandria database"}, "ground_state": {"method": "r²SCAN", "program": "our DFT code", "energy_above_hull_meV_per_atom": 15, "magnetic_order": "none"}, "notes_on_the_results": {"notes": ["Within 1.5 eV of the Fermi level the density of states, per eV and atom and averaged over about 0.1 eV, is highest (0.68) at −0.70 eV. It stays above half of that from −2.53 to +0.08 eV, which reaches beyond those 1.5 eV. Within 1.5 eV of the Fermi level it is lowest (0.20) at +0.90 eV."]}, "run_times": {"this_property": ["Our DFT code, r²SCAN single point with density of states, 2 runs (5 atoms, 9×9×9 k-mesh, 16×16×16 k-mesh for the density of states): 20 to 21 s each on 16 vCPUs (AMD EPYC).", "Of these, the runs added for the analysis of the shells (methods run: r²SCAN) used 5.6 vCPU-minutes.", "Of these, the runs added for the analysis of the Fermi level (methods run: r²SCAN) used 5.3 vCPU-minutes.", "A calculation may also rest on runs that weren't added for it."]}}